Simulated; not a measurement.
{"formula": "Ca2VO4Cl", "space_group": "Pbcm", "property": "point defect", "of": {"defect": "Mo on V's site"}, "method": {"name": "HSE06 supercell at one k-point, with the atoms held where r²SCAN left them after a search in PBEsol, and corrected for its size", "program": "VASP 6.6.1, with our DFT code for the band gap and the permittivities, and pydefect 0.10.1 for the correction"}, "notes": ["Charges from +1 to −1 were calculated, in a supercell of 64 atoms whose images lie 9.5 Å apart. There, at one mean-value k-point, away from Γ, VASP relaxed ten defect structures with PBEsol, and then, with r²SCAN, the best at each charge that the defect held. A relaxation stops, often at its first step in the second functional, once it is predicted to gain under 4 meV more in the first or 8 meV in the second, and that gain is counted. One that runs out of steps may have up to 50 meV left. The size correction (after Kumagai and Oba) uses a static permittivity of 8.7 to 11.1 by axis.", "Where Mo has a partly filled d or f shell, its levels are less sure, since its structures and spins come from semilocal functionals, and a hybrid too can misplace such a shell.", "Only the nearest neighbours are listed, so longer bonds may be left out.", "In such a compound of V, HSE06's gap may be too wide as well as too narrow, and the levels' depths err with it.", "The remaining notes are on the crystal's structure and ground state.", "In our tests on thirteen oxides of pentavalent V, the gap in r²SCAN was from 13% narrower than the measured one to 30% wider, and more often wider."], "structure": {"cell": {"a": 6.291, "b": 7.13, "c": 11.036}, "sites": [["Ca", "4c", 0.1207, 0.25, 0], ["Ca", "4d", 0.3603, 0.528, 0.25], ["V", "4c", 0.6258, 0.25, 0], ["O", "8e", 0.2107, 0.5651, 0.0286], ["O", "8e", 0.464, 0.231, 0.624], ["Cl", "4d", 0.0146, 0.808, 0.25]], "relaxed_in": "r²SCAN", "starting_structure": "a measured one from the Crystallography Open Database"}, "values": {"host_band_gap_eV": 4.93, "stable_charges": [1, 0], "transition_levels": [{"charges": "+1/0", "above_valence_band_eV": 3.56, "below_conduction_band_eV": 1.37}]}, "ground_state": {"method": "r²SCAN", "program": "our DFT code", "energy_above_hull_meV_per_atom": 0, "magnetic_order": "none"}, "notes_on_the_results": {"notes": ["VASP then ran HSE06 on three of the defect's structures and on the perfect cell, with the atoms held. Those are the states that were stable in r²SCAN or might become so, with any other spin that lay lowest in PBEsol but that neither of the two could hold, and the hybrid hasn't tested any other charge. The valence-band top is the perfect cell's highest level, moved by r²SCAN's step from its k-point to the true top, and the gap of 4.9 eV is HSE06's by our DFT code.", "As the Fermi level rises through the gap, the defect's charge goes from +1 to 0. (+1/0) lies 3.56 eV above the valence-band top and 1.37 eV below the conduction-band bottom. No negative state was found to be stable in the gap (though the crossing (0/−1) lies only 0.02 eV inside the conduction band).", "Counting from the valence-band top, the study from r²SCAN's energies, in the same gap, has (+1/0) at 3.58 eV; (0/−1) at 4.69 eV.", "At a charge of +1, it has 4 O at 1.76 Å, where V had 4 O at 1.71 Å. At a charge of 0, with one unpaired electron and 82% of the atoms' spin on one Mo, it has 4 O at 1.82 Å, where V had 4 O at 1.71 Å."], "on_the_method": {"known_error": "Twenty donors' levels were 0.13 eV from measured ones on average, but the eight deeper than 0.1 eV were 0.3 off and the worst 1.2."}}, "run_times": {"this_property": ["Our DFT code, r²SCAN single point (32 atoms, 24 k-points): 44 s on 4 vCPUs (Intel Xeon).", "Our DFT code, HSE06 single point with band energies (32 atoms, 12 k-points, bands at 1 k-point): 3.4 min on 16 vCPUs (Intel Xeon).", "Our DFT code, r²SCAN single point with band energies (32 atoms, 54 k-points, bands at 4 k-points): 11 s on 16 vCPUs (Intel Xeon).", "Our DFT code, r²SCAN DFPT Γ-point phonons, permittivity and Born charges with their ground state (32 atoms, 24 k-points, further k-points of its own for the field's response): 2.1 min on 16 vCPUs (Intel Xeon).", "pydefect, finite-size charge corrections, 11 runs: 2 to 3 s each on 4 vCPUs (AMD EPYC), summing to 26 s.", "Its runs, timed or not, include those on the perfect crystal, and the semilocal search for the defect's structures."]}}